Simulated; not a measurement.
{"formula": "Na2Tl3InBr6", "space_group": "C2/m", "property": "refractive index and optical absorption", "method": {"name": "r²SCAN+rVV10 by independent particles, moved to HSE06's gap, without excitons, local fields, phonons or spin–orbit coupling", "program": "dft", "known_error": "In our tests on 54 crystals with direct gaps over 1.2 eV, it missed the refractive index measured below the gap by 3% on average, while Abbe numbers were about a quarter too high, and absorption near the edge was often only half the measured."}, "notes": ["If p, d or f levels of Tl form a band edge, spin–orbit coupling mixes them, which can shrink the spread between polarisations.", "The onsets share the error of HSE06's gap. In our tests on 150 semiconductors to which it gave 1 to 4 eV, HSE06 missed the measured gap by 0.3 eV on average, and was up to about 1 eV too narrow in ionic ones.", "In our tests on five halides of Tl or Pb, HSE06's gap with the coupling was 0.4 to 1.0 eV narrower than the measured one.", "Coordinates of k are in the reciprocal axes of the conventional cell.", "The remaining notes are on the crystal's structure and ground state.", "Without spin–orbit coupling, the gap in r²SCAN+rVV10 of a halide of Tl or Pb is typically about 10% too narrow.", "With spin–orbit coupling a gap in r²SCAN+rVV10 is usually too narrow, so it needn't be nearer the real one than the gap without."], "caution": "Some of these results are doubtful; see the notes after them.", "structure": {"cell": {"a": 19.611, "b": 4.432, "c": 9.134, "beta": 103.24}, "sites": [["Na", "4i", 0.3269, 0, 0.1591], ["Tl", "2a", 0, 0, 0], ["Tl", "4i", 0.3388, 0, 0.669], ["In", "2c", 0, 0, 0.5], ["Br", "4i", 0.1733, 0, 0.6124], ["Br", "4i", 0.1736, 0, 0.069], ["Br", "4i", 0.4805, 0, 0.2427]], "relaxed_in": "r²SCAN+rVV10", "starting_structure": "a calculated one from the Alexandria database"}, "values": {"refractive_index_at_long_wavelengths": 2.12, "electronic_permittivity": 4.5, "refractive_index_at_589_nm": 2.26, "refractive_index_at_589_nm_by_polarisation": {"at 24° from a": 2.25, "along b": 2.25, "at 11° from c": 2.29}, "birefringence_at_long_wavelengths": 0.033, "birefringence_at_589_nm": 0.044, "abbe_number": null, "onset_of_direct_absorption_at_1_per_μm_eV": 2.55, "onset_above_band_gap_eV": 0.14, "onset_of_direct_absorption_at_10_per_μm_eV": 3.46, "direct_absorption_at_589_nm_per_μm": 0, "efficiency_of_an_ideal_solar_cell_0.5_μm_thick_by_direct_absorption_percent": 10.8}, "ground_state": {"method": "r²SCAN+rVV10", "program": "dft", "energy_above_hull_meV_per_atom": 41, "magnetic_order": "none"}, "notes_on_the_results": {"notes": ["Every transition is moved up by 0.42 eV, which makes the least direct gap 2.51 eV, as in HSE06. The band gap in HSE06 is 2.41 eV, and without phonons nothing is absorbed between the two.", "The transition across r²SCAN+rVV10's least direct gap, at the zone-boundary point k = (0.5, 0.5, 0), is allowed: its Kane energy 2|p|²/m is 1.12 eV, as a mean over polarisations.", "Some polarisation reaches 1 per μm at 2.52 eV, and at 2.60 eV all of them do, a spread of 0.08 eV. The first polarisation lies along b and the last at 27° from a, 90° apart.", "Up to 10 eV, the mean ε₂, smoothed by 0.1 eV, has peaks of 2.1 at 3.6 eV, 7.3 at 5.5 eV and 3.3 at 8.9 eV.", "The mean index rises by 0.2049 from 656 to 486 nm, for an Abbe number of 6.2, which doesn't count, since the crystal absorbs at or near those wavelengths.", "Sunlight (AM1.5G) offers 7.4 mA/cm² above the band gap of 2.41 eV, of which a film 500 nm thick on a mirror, with no reflection at its front, absorbs 5.6 by direct transitions. With only the radiative loss of a perfect absorber with that gap, a film's efficiency would be 10.8%.", "Spin–orbit coupling, which is left out, narrows the least direct gap by 0.13 eV, and may move the onsets by as much."]}, "run_times": {"this_property": ["HSE06 single point with band energies (12 atoms, 30 k-points, bands at 3 k-points): 10 s on 16 vCPUs (AMD EPYC).", "r²SCAN+rVV10 single point with independent-particle optics (12 atoms, 60 k-points, 123 bands, k·p interpolation between the k-points): 97 s on 4 vCPUs (Intel Xeon).", "r²SCAN+rVV10 single point with independent-particle optics (12 atoms, 60 k-points, 1 k-point for the optics, 24 empty bands): 49 s on 4 vCPUs (Intel Xeon).", "Together these used 12 vCPU-minutes."]}}